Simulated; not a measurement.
{"formula": "Zn2Sn2AsP3", "space_group": "C2", "property": "second-order optical susceptibility", "method": {"name": "r²SCAN perturbation theory to third order, for the electrons at low frequency with the ions held", "program": "The DFT code, with our own scripts for the figures over directions", "known_error": "In our tests on CdTe, ZnGeP₂, GaAs and ZnO, whose gaps in r²SCAN are under 1.5 eV, the largest entries were 1.2, 1.2, 1.35 and 3.2 times those measured with infrared light (ZnO's by Zu et al., arXiv:2304.14532), and a smaller entry was far rougher."}, "notes": ["The response has local fields but no excitons, and keeps r²SCAN's own gap, which is about 1.0 eV on its k-mesh, though a mesh can miss the band edges.", "d is half of χ⁽²⁾, in Voigt's notation with x along a, y along b and z normal to both. Symmetry, and Kleinman's at low frequency, gives the entries that aren't listed, and all change sign in the inverted crystal.", "A powder's d is Kurtz and Perry's root mean square over orientations, which ignores phase matching. The largest d is a size, without its sign.", "A direction in square brackets is a lattice vector's.", "The values leave out spin–orbit coupling."], "structure": {"cell": {"a": 12.781, "b": 5.695, "c": 5.71, "beta": 116.55}, "sites": [["Zn", "4c", 0.1293, 0, 0.8695], ["Sn", "4c", 0.1256, 0.512, 0.379], ["As", "2a", 0, 0.229, 0], ["P", "2b", 0, 0.7797, 0.5], ["P", "4c", 0.2501, 0.2582, 0.7693]], "relaxed_in": "r²SCAN", "starting_structure": "a calculated one from the Open Quantum Materials Database"}, "values": {"powder_d_pm_per_V": 89.5, "largest_d_with_pump_and_harmonic_polarised_alike_pm_per_V": 131, "light_polarised_for_that_d": "along [1 2 −1]", "d_pm_per_V": {"d16": 88.9, "d23": -76.2, "d14": -65.7, "d22": 9.14}, "refractive_indices_for_light_polarised": {"at θ = 12° from z and φ = 0° from x": 3.322, "along b": 3.341, "at θ = 78° from z and φ = 180° from x": 3.367}, "miller_ratio_pm_per_V": 0.085}, "ground_state": {"method": "r²SCAN", "program": "dft", "energy_above_hull_meV_per_atom": 3, "magnetic_order": "none"}, "notes_on_the_results": {"notes": ["Miller's ratio is the powder's d over the cube of the mean linear susceptibility. The run bounds its own numerical error at 0.20 pm/V in an entry of d.", "The remaining notes are on the crystal's structure and ground state.", "At its size, the gap in r²SCAN is typically 20 to 40% too narrow, by our tests, and can be under half the real one."]}, "run_times": {"this_property": ["r²SCAN DFPT Raman tensors and χ⁽²⁾ with their ground state (8 atoms, 4×4×4 k-mesh, 11×11×11 k-mesh for the density and further k-points of its own for the field's response): 17 min on 16 vCPUs (AMD EPYC)."]}}